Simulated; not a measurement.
{"material": "In₀.₁₂₅Al₀.₇₅Ga₀.₁₂₅N/AlN on AlN(0001)", "family": "junctions of wurtzite nitrides and oxides", "design": {"substrate": "AlN", "face": "0001", "first": "In0.125Al0.75Ga0.125N", "second": "AlN"}, "junction": "In₀.₁₂₅Al₀.₇₅Ga₀.₁₂₅N/AlN on AlN(0001)", "substrate": "AlN", "face": "0001", "method": "VASP. Each layer is strained to the substrate's lattice and relaxed in r²SCAN+rVV10. Its band edges are HSE06's, plus the shift that spin–orbit coupling gives the valence edge in r²SCAN. A superlattice of the two, relaxed in r²SCAN, lines them up. An alloy's conduction edge is the centre of its lowest unfolded valley.", "check_against_measurements": {"summary": "Against ten measured wurtzite junctions, all with GaN or ZnO as one side, changes in the barrier for holes were worse than predicting none. That comes from ScAlN on GaN, which missed a second-hand value (Jin et al., 2020, as quoted by Lonergan et al., 2026) by 0.79 eV. Our DFT code gives the same barrier within 0.01, and the cause is unchecked. Scandium was left out of these rules after that was seen. The other nine missed by 0.07 on average, where their measured barriers average only 0.11 and none is over 0.25, so they miss the bar too. Of four barriers for electrons, two came out at about half the measured value, and one at over twice it. Larger barriers are unchecked, and the gaps weren't scored.", "properties": {"barrier for electrons": {"bar": "missed, with only four measured junctions against the six needed, which were 0.18 eV off on barriers that average 0.33", "least_change_taken_as_resolved": "0.35 eV"}, "barrier for holes": {"bar": "missed, with an error in a change of 0.25 eV, or 0.09 without one junction with scandium, where predicting no change has 0.17 and the bar is half of that", "least_change_taken_as_resolved": "0.35 eV"}}, "failed": {"barrier for holes, counting one junction with scandium, which was then left out of the family": "an error in a change of 0.25 eV, against a bar of 0.09 and 0.17 for predicting no change"}}, "limits": "The atoms are at rest and the interfaces abrupt. Each layer is taken as coherent and uniform, whether or not it could be grown so. This method's gaps are mostly too small, by up to about 0.3 eV in cubic III–V compounds, 0.5 in cubic II–VI ones and 0.9 in ZnO, so it can close a narrow gap that is really open. On this polar face the layers' polarisation gives them fields. The barriers are the steps at the interfaces, without those. An alloy's small cell can split its top valence bands without any strain, which lifts its valence edge. The small cell also mixes the valleys, so the conduction edge can lie 0.3 eV above the cell's lowest level, and is then uncertain by about 0.1. The line-up is the mean over two cuts of the alloy's cell, of which the first is shown.", "definition": "A barrier is the step in energy that a carrier meets in passing from the first layer into the second, as the mean of the superlattice's two interfaces. For electrons it is the second layer's conduction edge less the first's, and for holes the first layer's valence edge less the second's.", "barriers_eV": {"HSE06": {"electrons": 1.033, "holes": 0.481}, "HSE06 with spin–orbit coupling": {"electrons": 1.033, "holes": 0.48}}, "alignment_as_calculated": "of type I, with both carriers in the first layer", "fields_along_0001_in_the_superlattices_layers_MV_per_cm": [-3.4, 4.4], "first_layer": {"material": "In0.125Al0.75Ga0.125N", "cell": "one special quasirandom structure of 32 atoms", "unstrained_a_by_Vegards_law_A": 3.167, "mean_strain_in_plane_percent": -2.05, "strain_along_growth_axis_percent": 1.35, "mean_tensile_stress_in_plane_GPa": -9.5, "mean_bond_lengths_A": {"Al–N": 1.884, "Ga–N": 1.934, "In–N": 2.075}, "band_gap_eV": {"HSE06": 4.122, "HSE06 with spin–orbit coupling": 4.123}, "HSE06_valleys_above_conduction_edge_eV": {"Γ": [0.0], "U": [1.36, 1.41, 1.35], "K": [1.61], "M": [2.22, 2.3, 2.23]}, "r2SCAN_splitting_of_top_two_valence_bands_by_strain_and_the_cells_low_symmetry_eV": 0.136, "structure_before_relaxing": {"cell_A": [[6.204, 0.0, 0.0], [-3.102, 5.373, 0.0], [0.0, 0.0, 10.305]], "symbols": ["In", "N", "Al", "N", "Al", "N", "Ga", "N", "Al", "N", "In", "N", "Al", "N", "Al", "N", "Ga", "N", "Al", "N", "Al", "N", "Al", "N", "Al", "N", "Al", "N", "Al", "N", "Al", "N"], "positions_A": [[-0.0, 1.791, 1.288], [-0.0, 1.791, 3.22], [1.551, 0.895, 3.865], [1.551, 0.895, 0.644], [-0.0, 1.791, 6.441], [-0.0, 1.791, 8.373], [1.551, 0.895, 9.017], [1.551, 0.895, 5.797], [-1.551, 4.477, 1.288], [-1.551, 4.477, 3.22], [-0.0, 3.582, 3.865], [-0.0, 3.582, 0.644], [-1.551, 4.477, 6.441], [-1.551, 4.477, 8.373], [-0.0, 3.582, 9.017], [-0.0, 3.582, 5.797], [3.102, 1.791, 1.288], [3.102, 1.791, 3.22], [4.653, 0.895, 3.865], [4.653, 0.895, 0.644], [3.102, 1.791, 6.441], [3.102, 1.791, 8.373], [4.653, 0.895, 9.017], [4.653, 0.895, 5.797], [1.551, 4.477, 1.288], [1.551, 4.477, 3.22], [3.102, 3.582, 3.865], [3.102, 3.582, 0.644], [1.551, 4.477, 6.441], [1.551, 4.477, 8.373], [3.102, 3.582, 9.017], [3.102, 3.582, 5.797]]}, "structure_after_relaxing": {"cell_A": [[6.204, 0.0, 0.0], [-3.102, 5.373, 0.0], [0.0, 0.0, 10.315]], "symbols": ["In", "N", "Al", "N", "Al", "N", "Ga", "N", "Al", "N", "In", "N", "Al", "N", "Al", "N", "Ga", "N", "Al", "N", "Al", "N", "Al", "N", "Al", "N", "Al", "N", "Al", "N", "Al", "N"], "positions_A": [[-0.013, 1.785, 1.313], [0.0, 1.662, 3.405], [1.56, 0.873, 3.922], [1.647, 0.818, 0.582], [-0.002, 1.758, 6.484], [-0.034, 1.798, 8.383], [1.572, 0.894, 8.982], [1.559, 0.873, 5.837], [-1.556, 4.482, 1.235], [-1.667, 4.555, 3.131], [0.006, 3.638, 3.957], [-0.003, 3.717, 0.56], [-1.575, 4.471, 6.496], [-1.574, 4.437, 8.368], [-0.001, 3.597, 8.973], [0.003, 3.579, 6.055], [3.108, 1.787, 1.296], [3.105, 1.789, 3.299], [4.647, 0.873, 3.923], [4.552, 0.817, 0.517], [3.105, 1.795, 6.424], [3.137, 1.826, 8.317], [4.634, 0.89, 8.972], [4.646, 0.869, 5.832], [1.553, 4.491, 1.219], [1.671, 4.561, 3.118], [3.101, 3.607, 3.843], [3.101, 3.608, 0.605], [1.576, 4.474, 6.505], [1.571, 4.474, 8.386], [3.101, 3.576, 9.015], [3.1, 3.589, 5.775]]}}, "second_layer": {"material": "AlN", "cell": "four atoms", "unstrained_a_by_Vegards_law_A": 3.102, "mean_strain_in_plane_percent": 0.0, "strain_along_growth_axis_percent": 0.0, "mean_tensile_stress_in_plane_GPa": 0.0, "mean_bond_lengths_A": {"Al–N": 1.888}, "band_gap_eV": {"HSE06": 5.637, "HSE06 with spin–orbit coupling": 5.636}, "HSE06_valleys_above_conduction_edge_eV": {"Γ": [-0.0], "U": [0.67, 0.67, 0.67], "K": [0.71], "M": [1.55, 1.55, 1.55]}, "r2SCAN_splitting_of_top_two_valence_bands_eV": 0.223, "structure_before_relaxing": {"cell_A": [[3.102, 0.0, 0.0], [-1.551, 2.686, 0.0], [0.0, 0.0, 4.97]], "symbols": ["Al", "N", "Al", "N"], "positions_A": [[-0.0, 1.791, 1.242], [-0.0, 1.791, 3.106], [1.551, 0.895, 3.728], [1.551, 0.895, 0.621]]}, "structure_after_relaxing": {"cell_A": [[3.102, 0.0, 0.0], [-1.551, 2.686, 0.0], [0.0, 0.0, 4.97]], "symbols": ["Al", "N", "Al", "N"], "positions_A": [[0.0, 1.791, 1.226], [-0.0, 1.791, 3.123], [1.551, 0.895, 3.711], [1.551, 0.895, 0.638]]}}, "superlattice_before_relaxing": {"cell_A": [[6.204, 0.0, 0.0], [-3.102, 5.373, 0.0], [0.0, 0.0, 30.384]], "symbols": ["In", "N", "Al", "N", "Al", "N", "Ga", "N", "Al", "N", "In", "N", "Al", "N", "Al", "N", "Ga", "N", "Al", "N", "Al", "N", "Al", "N", "Al", "N", "Al", "N", "Al", "N", "Al", "N", "In", "N", "Al", "N", "Al", "N", "In", "N", "Ga", "N", "Al", "N", "Al", "N", "Al", "N", "Al", "N", "Al", "N", "Al", "N", "Al", "N", "Al", "N", "Al", "N", "Al", "N", "Al", "N", "Al", "N", "Al", "N", "Al", "N", "Al", "N", "Al", "N", "Al", "N", "Al", "N", "Al", "N", "Al", "N", "Al", "N", "Al", "N", "Al", "N", "Al", "N", "Al", "N", "Al", "N", "Al", "N"], "positions_A": [[-0.013, 1.785, 1.313], [0.0, 1.662, 3.405], [1.56, 0.873, 3.922], [1.647, 0.818, 0.582], [-0.002, 1.758, 6.484], [-0.034, 1.798, 8.383], [1.572, 0.894, 8.982], [1.559, 0.873, 5.837], [-1.556, 4.482, 1.235], [-1.667, 4.555, 3.131], [0.006, 3.638, 3.957], [-0.003, 3.717, 0.56], [-1.575, 4.471, 6.496], [-1.574, 4.437, 8.368], [-0.001, 3.597, 8.973], [0.003, 3.579, 6.055], [3.108, 1.787, 1.296], [3.105, 1.789, 3.299], [4.647, 0.873, 3.923], [4.552, 0.817, 0.517], [3.105, 1.795, 6.424], [3.137, 1.826, 8.317], [4.634, 0.89, 8.972], [4.646, 0.869, 5.832], [1.553, 4.491, 1.219], [1.671, 4.561, 3.118], [3.101, 3.607, 3.843], [3.101, 3.608, 0.605], [1.576, 4.474, 6.505], [1.571, 4.474, 8.386], [3.101, 3.576, 9.015], [3.1, 3.589, 5.775], [-0.013, 1.785, 11.629], [0.0, 1.662, 13.721], [1.56, 0.873, 14.237], [1.647, 0.818, 10.897], [-1.556, 4.482, 11.55], [-1.667, 4.555, 13.446], [0.006, 3.638, 14.272], [-0.003, 3.717, 10.875], [3.108, 1.787, 11.612], [3.105, 1.789, 13.614], [4.647, 0.873, 14.239], [4.552, 0.817, 10.833], [1.553, 4.491, 11.534], [1.671, 4.561, 13.433], [3.101, 3.607, 14.159], [3.101, 3.608, 10.92], [-0.0, 1.791, 16.699], [-0.0, 1.791, 18.596], [1.551, 0.895, 19.184], [1.551, 0.895, 16.111], [-0.0, 1.791, 21.669], [-0.0, 1.791, 23.566], [1.551, 0.895, 24.154], [1.551, 0.895, 21.081], [-0.0, 1.791, 26.639], [-0.0, 1.791, 28.536], [1.551, 0.895, 29.125], [1.551, 0.895, 26.051], [-1.551, 4.477, 16.699], [-1.551, 4.477, 18.596], [-0.0, 3.582, 19.184], [-0.0, 3.582, 16.111], [-1.551, 4.477, 21.669], [-1.551, 4.477, 23.566], [-0.0, 3.582, 24.154], [-0.0, 3.582, 21.081], [-1.551, 4.477, 26.639], [-1.551, 4.477, 28.536], [-0.0, 3.582, 29.125], [-0.0, 3.582, 26.051], [3.102, 1.791, 16.699], [3.102, 1.791, 18.596], [4.653, 0.895, 19.184], [4.653, 0.895, 16.111], [3.102, 1.791, 21.669], [3.102, 1.791, 23.566], [4.653, 0.895, 24.154], [4.653, 0.895, 21.081], [3.102, 1.791, 26.639], [3.102, 1.791, 28.536], [4.653, 0.895, 29.125], [4.653, 0.895, 26.051], [1.551, 4.477, 16.699], [1.551, 4.477, 18.596], [3.102, 3.582, 19.184], [3.102, 3.582, 16.111], [1.551, 4.477, 21.669], [1.551, 4.477, 23.566], [3.102, 3.582, 24.154], [3.102, 3.582, 21.081], [1.551, 4.477, 26.639], [1.551, 4.477, 28.536], [3.102, 3.582, 29.125], [3.102, 3.582, 26.051]]}, "superlattice_after_relaxing": {"cell_A": [[6.204, 0.0, 0.0], [-3.102, 5.373, 0.0], [0.0, 0.0, 30.384]], "symbols": ["In", "N", "Al", "N", "Al", "N", "Ga", "N", "Al", "N", "In", "N", "Al", "N", "Al", "N", "Ga", "N", "Al", "N", "Al", "N", "Al", "N", "Al", "N", "Al", "N", "Al", "N", "Al", "N", "In", "N", "Al", "N", "Al", "N", "In", "N", "Ga", "N", "Al", "N", "Al", "N", "Al", "N", "Al", "N", "Al", "N", "Al", "N", "Al", "N", "Al", "N", "Al", "N", "Al", "N", "Al", "N", "Al", "N", "Al", "N", "Al", "N", "Al", "N", "Al", "N", "Al", "N", "Al", "N", "Al", "N", "Al", "N", "Al", "N", "Al", "N", "Al", "N", "Al", "N", "Al", "N", "Al", "N", "Al", "N"], "positions_A": [[0.0, 1.781, 1.334], [0.001, 1.669, 3.428], [1.56, 0.884, 3.937], [1.648, 0.821, 0.566], [-0.002, 1.765, 6.479], [-0.034, 1.802, 8.379], [1.573, 0.898, 8.963], [1.56, 0.88, 5.849], [-1.558, 4.499, 1.258], [-1.671, 4.57, 3.153], [0.002, 3.648, 3.958], [-0.0, 3.724, 0.627], [-1.574, 4.477, 6.492], [-1.573, 4.441, 8.363], [-0.0, 3.602, 8.953], [0.003, 3.585, 6.059], [3.102, 1.791, 1.307], [3.103, 1.796, 3.315], [4.646, 0.883, 3.933], [4.557, 0.821, 0.565], [3.106, 1.802, 6.422], [3.138, 1.831, 8.312], [4.634, 0.893, 8.952], [4.646, 0.877, 5.841], [1.559, 4.498, 1.257], [1.673, 4.57, 3.149], [3.102, 3.614, 3.854], [3.103, 3.618, 0.643], [1.576, 4.48, 6.497], [1.572, 4.478, 8.378], [3.101, 3.581, 8.995], [3.102, 3.595, 5.783], [-0.013, 1.786, 11.589], [-0.0, 1.659, 13.684], [1.561, 0.871, 14.186], [1.649, 0.819, 10.878], [-1.557, 4.483, 11.517], [-1.67, 4.552, 13.413], [0.005, 3.636, 14.22], [-0.002, 3.721, 10.856], [3.109, 1.79, 11.58], [3.105, 1.788, 13.579], [4.645, 0.872, 14.191], [4.55, 0.818, 10.812], [1.554, 4.492, 11.503], [1.673, 4.559, 13.403], [3.102, 3.603, 14.119], [3.101, 3.61, 10.899], [0.0, 1.747, 16.723], [-0.0, 1.762, 18.612], [1.553, 0.888, 19.21], [1.561, 0.866, 16.092], [-0.001, 1.788, 21.678], [-0.0, 1.789, 23.564], [1.548, 0.894, 24.161], [1.554, 0.892, 21.093], [-0.0, 1.797, 26.647], [-0.0, 1.803, 28.544], [1.568, 0.896, 29.091], [1.548, 0.898, 26.047], [-1.574, 4.471, 16.752], [-1.569, 4.473, 18.629], [-0.001, 3.568, 19.178], [-0.0, 3.572, 16.322], [-1.547, 4.471, 21.678], [-1.549, 4.476, 23.564], [-0.0, 3.579, 24.158], [-0.001, 3.574, 21.075], [-1.553, 4.476, 26.63], [-1.556, 4.477, 28.51], [-0.0, 3.608, 29.122], [-0.0, 3.582, 26.042], [3.101, 1.783, 16.687], [3.101, 1.786, 18.588], [4.651, 0.889, 19.21], [4.642, 0.865, 16.095], [3.102, 1.784, 21.693], [3.102, 1.787, 23.574], [4.655, 0.893, 24.16], [4.649, 0.892, 21.092], [3.102, 1.8, 26.624], [3.102, 1.808, 28.502], [4.636, 0.896, 29.091], [4.656, 0.898, 26.047], [1.573, 4.471, 16.755], [1.568, 4.472, 18.631], [3.102, 3.568, 19.223], [3.101, 3.581, 16.053], [1.546, 4.471, 21.678], [1.548, 4.476, 23.564], [3.102, 3.582, 24.151], [3.102, 3.571, 21.102], [1.553, 4.476, 26.63], [1.556, 4.477, 28.51], [3.102, 3.587, 29.12], [3.102, 3.586, 26.031]]}, "run_times": ["r²SCAN+rVV10 relaxation of a strained layer in VASP, 2 runs (4 to 32 atoms): 98 to 1,895 s each on 16 vCPUs (Intel Xeon).", "r²SCAN and HSE06 levels of a strained layer in VASP, 2 runs (4 to 32 atoms): 66 to 877 s each on 16 vCPUs (AMD EPYC, Intel Xeon).", "r²SCAN levels of a strained layer, without and with spin–orbit coupling, in VASP, 2 runs (4 to 32 atoms): 37 to 665 s each on 16 vCPUs (AMD EPYC, Intel Xeon).", "r²SCAN relaxation of the superlattice in VASP, 2 runs (96 atoms): 1,397 to 1,470 s each on 60 vCPUs (AMD EPYC, Intel Xeon)."]}